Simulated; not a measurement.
{"subject": "A step of wet etching: the Ge–Si bond of Ge(GeH₃)₂(OH)–SiH₃, attacked in water by HF, with 3 further water molecules", "context": "The cluster is a free molecule that stands for one site of SiGe, with no lattice to hold it. The etchant is met in dilute HF. Clusters and etchants are crossed systematically, so this needn't be a workable etch, and one step's rate isn't a film's etch rate.", "cluster_smiles": "[OH][Ge:1]([GeH3])([GeH3])[SiH3:2]", "etchant_smiles": "[FH:3]", "numbered_atoms": "1 is the centre, 2 leaves it, and 3 or an atom like it attacks. Protons on N, O, S and halogens are free to move, so the names are of the starting forms.", "total_charge": 0, "method": {"search": "A learned potential (OrbMol-v2), with a correction for the solvent that we fitted to DFT, searched at random for the complexes, intermediates and saddles, with protons passing directly or by way of the other molecules. It kept only paths on which the named etchant breaks the named bond, though a water may bind the centre too, and which leave the cluster's other bonds whole. So an attack by another of the molecules, on another bond or on a capping group may be faster. Most of that search ran on a quicker network that we taught to copy the potential, which then refined the lowest. All structures are closed shells, so no path by way of radicals, or of the solid's own electrons and holes, was searched.", "structures_and_vibrations": "B3LYP-D4 in PySCF, in a C-PCM continuum of water with SMD's radii (but at least 2 Å for metals), then converged the lowest candidates, followed each saddle downhill to both its ends by relaxations in short steps, and gave the vibrations, by differences of its forces. Its basis is def2-SVP on H to F, and def2-TZVP on heavier atoms without the main groups' f functions, with diffuse functions on N, chalcogens and halogens. Every structure, vibration and energy here is from DFT or beyond. ", "energies": "Final energies are single points by PySCF, in the def2-TZVPD basis with density fitting, in SMD's continuum of water at 25 °C, with SMD18's radii for Br and I and at least 2 Å for each metal. Elements past Kr have def2's scalar-relativistic core potentials, and there is no other relativity, no spin–orbit coupling and no counterpoise correction. The second continuum is C-PCM, with 1.2 times the van der Waals radii (1.32 Å for H, and at least 2.4 Å for metals) and no surface tensions. The values in a vacuum are on the same structures. There most ions with two or more negative charges don't bind their last electrons, which only the basis holds in. CCSD(T) is a composite estimate of its basis limit in a vacuum, with ωB97M-V's solvation energy added: Hartree–Fock in quadruple zeta, MP2's correlation extrapolated from triple and quadruple zeta (both by PySCF), and Psi4's DLPNO-CCSD(T) less its local MP2 in triple zeta, with its normal cut-offs, but for a tight one on pairs and looser ones on triples. The bases are jun-cc-pV(n+d)Z for H, B to F and Al to Cl, cc-pwCVnZ for the d block, and aug-cc-pwCVnZ less its highest diffuse shell for the heavier p block, with core potentials from Cu on. The d block's outer cores and the heavier p block's d shells are correlated, and other cores are frozen. On 14 small reactions of ours, the local approximation was 0.014 eV (0.6% of their mean size) from canonical CCSD(T) on average, and at most 0.04 eV (3%), and bound every complex a little too weakly.", "charges_and_bond_orders": "Charges, Wiberg's bond orders (both in intrinsic atomic orbitals) and frontier levels are ωB97M-V's in SMD. Atoms are numbered by their lines in that point's own structure, and angles are in degrees.", "free_energies": "A free energy adds to each method's energy the zero-point and thermal terms of a rigid rotor and harmonic oscillator, with Grimme's free-rotor entropy for soft modes, at 1 mol/L. Each state is the lowest arrangement that was found for it, with no symmetry number or entropy of conformers, so values are for one bond. Changes of conformer and of hydrogen bonds, the moves of protons away from an intermediate's centre or within the reactants' and products' complexes, and a metal's uptake of water are all taken to be fast.", "barriers_and_rates": "The barrier is the largest rise in free energy along the path, from the separate reactants, their complex, or any intermediate that is reached before that rise's top. B3LYP-D4, with estimated thermal terms, judges which minima off the path are so reached. But where such a minimum seemed deep enough to raise the barrier, and its way in lay within about 30 kJ/mol of that top, ωB97M-V at 25 °C settles it for all methods. Every method's barrier is along the path that is lowest by ωB97M-V, which needn't be its own lowest. Rates are Eyring's, with no tunnelling or recrossing. The continuum is that of pure water at 25 °C at every temperature, which is a rough stand-in for a hot or concentrated bath, and its own entropy is counted in the energy. Bringing molecules together costs a gas's entropy here, so a barrier from the separate reactants probably grows too fast with temperature, by roughly 15 kJ/mol in 100 K, and these rates give no reliable activation energy."}, "known_errors": "These calculations missed their check against measurements, in every method. On 31 measured rates of molecules in water, ωB97M-V's barriers are 13 kJ/mol (17%) off on average, which is over a hundredfold in rate. It orders 49 of 53 clearly different pairs of molecules' rates rightly, but its differences are about as far off as the measured ones are large. Against 19 etch rates of Si, Ge and their compounds, each taken as one site's barrier, it's 27 kJ/mol (30%) off, and orders only 16 of 21 clear pairs rightly, so it doesn't predict selectivities. Its 22 activation energies are 30 kJ/mol (51%) too low on average. No molecule tested an oxidation, fluoride's attack on Si, or any bond of Si or Ge but Si–O, and nothing tested HfO₂, ZrO₂, a low-k film or any III–V compound but AlN. For bonds of Ge, ωB97M-V rightly makes SiGe slower than Si in TMAH, but with a barrier 40 kJ/mol (46%) too high. That of Ge in H₂O₂ is 57 (83%) too high, which wrongly makes it slower than Si there, though it really etches far faster. In our own tests, three new searches in place of the one, with an earlier and less thorough way of following them up, moved 102 barriers by 4 kJ/mol (6%) on average, 13 of them by over 10, and by at most 26. Converging and vibrating the structures again in a triple-zeta basis on every atom moved 21 smaller cases' barriers by 1.2 kJ/mol (1.4%) on average, and by at most 4. The forces leave out the grid's response. Adding it, on a finer grid, moved 34 structures' free energies by 0.3 kJ/mol on average (0.4% of a typical barrier), and by at most 3.", "separate_reactants": {"about": "The zero of every level is the cluster alone at 1 mol/L, and the etchant together with its waters at 1 mol/L, each in the continuum.", "cluster": {"centre": "Ge2", "centre's_charge": 0.42, "centre's_neighbours": [{"atoms": "Ge2–Si3", "group": "SiH₃, which leaves", "length_ang": 2.396, "bond_order": 0.97, "charge": 0.44}, {"atoms": "Ge2–O1", "group": "OH", "length_ang": 1.852, "bond_order": 0.73, "charge": -0.89, "hydrogen_bonds_accepted": 0, "angle_from_the_leaving_atom": 102}, {"atoms": "Ge2–Ge4", "group": "GeH₃", "length_ang": 2.449, "bond_order": 0.95, "charge": 0.26, "angle_from_the_leaving_atom": 114}, {"atoms": "Ge2–Ge5", "group": "GeH₃", "length_ang": 2.449, "bond_order": 0.95, "charge": 0.26, "angle_from_the_leaving_atom": 114}], "highest_filled_eV": -8.984, "lowest_empty_eV": 0.911}, "etchant_with_its_waters": {"molecules": "HF + 3 H₂O", "highest_filled_eV": -11.694}}, "mechanism": "direct: no adduct of the new group was found to lie on the path", "lowest_path_found": [{"point": "the reactants' complex", "molecules": "Ge₃SiH₁₀O + HF + 3 H₂O", "free_energy_at_25_C_kJ_per_mol": {"ωB97M-V": 18.5, "PBE0-D3(BJ)": 13.3, "r²SCAN-D4": 15.1, "LC-ωPBE-D3(BJ)": 16.3, "ωB97M-V in C-PCM": 25.7}, "energy_without_thermal_terms_by_ωB97M-V_kJ_per_mol": -38.7, "centre": "Ge2", "centre's_charge": 0.38, "centre's_neighbours": [{"atoms": "Ge2–Si5", "group": "SiH₃, which leaves", "length_ang": 2.397, "bond_order": 0.97, "charge": 0.45}, {"atoms": "Ge2–O1", "group": "OH", "length_ang": 1.88, "bond_order": 0.67, "charge": -0.77, "hydrogen_bonds_accepted": 1, "angle_from_the_leaving_atom": 102}, {"atoms": "Ge2–Ge3", "group": "GeH₃", "length_ang": 2.449, "bond_order": 0.96, "charge": 0.27, "angle_from_the_leaving_atom": 114}, {"atoms": "Ge2–Ge4", "group": "GeH₃", "length_ang": 2.445, "bond_order": 0.97, "charge": 0.29, "angle_from_the_leaving_atom": 115}]}, {"point": "saddle 1", "what": "Between the two ends of its descents, Ge2–F6 forms, Ge2–Si5 breaks, H10 moves from O1 to O9 and H25 moves from O9 to Si5.", "unstable_mode_per_cm": "642i", "that_mode_mostly_changes": ["O9–H10", "O1–H10"], "free_energy_at_25_C_kJ_per_mol": {"ωB97M-V": 151.1, "PBE0-D3(BJ)": 152.0, "r²SCAN-D4": 146.6, "LC-ωPBE-D3(BJ)": 163.9, "ωB97M-V in C-PCM": 165.8}, "energy_without_thermal_terms_by_ωB97M-V_kJ_per_mol": 110.3, "centre": "Ge2", "centre's_charge": 0.92, "centre's_neighbours": [{"atoms": "Ge2–Si5", "group": "SiH₃, which leaves", "length_ang": 3.909, "bond_order": 0, "charge": -0.23}, {"atoms": "Ge2–O1", "group": "OH₂", "length_ang": 1.871, "bond_order": 0.65, "charge": -0.74, "hydrogen_bonds_accepted": 0, "angle_from_the_leaving_atom": 85}, {"atoms": "Ge2–Ge3", "group": "GeH₃", "length_ang": 2.456, "bond_order": 0.93, "charge": 0.3, "angle_from_the_leaving_atom": 76}, {"atoms": "Ge2–Ge4", "group": "GeH₃", "length_ang": 2.453, "bond_order": 0.94, "charge": 0.32, "angle_from_the_leaving_atom": 75}, {"atoms": "Ge2–F6", "group": "F", "length_ang": 1.832, "bond_order": 0.57, "charge": -0.58, "hydrogen_bonds_accepted": 1, "angle_from_the_leaving_atom": 179}], "other_changing_bonds": [{"atoms": "O1–H10", "length_ang": 1.167, "bond_order": 0.46}, {"atoms": "Si5–H25", "length_ang": 2.141, "bond_order": 0.28}, {"atoms": "O9–H10", "length_ang": 1.254, "bond_order": 0.38}, {"atoms": "O9–H25", "length_ang": 1.058, "bond_order": 0.61}]}, {"point": "the products' complex", "molecules": "Ge₃H₇OF + SiH₄ + 3 H₂O", "free_energy_at_25_C_kJ_per_mol": {"ωB97M-V": -13.6, "PBE0-D3(BJ)": 5.6, "r²SCAN-D4": -3.6, "LC-ωPBE-D3(BJ)": -4.2, "ωB97M-V in C-PCM": -0.5}, "energy_without_thermal_terms_by_ωB97M-V_kJ_per_mol": -61.9, "centre": "Ge2", "centre's_charge": 0.96, "centre's_neighbours": [{"atoms": "Ge2–Si5", "group": "SiH₄, which leaves", "length_ang": 4.511, "bond_order": 0, "charge": 0.56}, {"atoms": "Ge2–O1", "group": "OH", "length_ang": 1.813, "bond_order": 0.78, "charge": -0.85, "hydrogen_bonds_accepted": 1}, {"atoms": "Ge2–Ge3", "group": "GeH₃", "length_ang": 2.446, "bond_order": 0.94, "charge": 0.28}, {"atoms": "Ge2–Ge4", "group": "GeH₃", "length_ang": 2.451, "bond_order": 0.93, "charge": 0.26}, {"atoms": "Ge2–F6", "group": "F", "length_ang": 1.823, "bond_order": 0.57, "charge": -0.61, "hydrogen_bonds_accepted": 0}]}], "barrier": {"at_25_C_kJ_per_mol": {"ωB97M-V": 151.1, "PBE0-D3(BJ)": 152.0, "r²SCAN-D4": 146.6, "LC-ωPBE-D3(BJ)": 163.9, "ωB97M-V in C-PCM": 165.8}, "range_over_the_methods_kJ_per_mol": 19.2, "that_range_as_percent_of_ωB97M-V's_barrier": 13, "by_ωB97M-V_it_runs": "from the separate reactants to saddle 1", "its_parts_by_ωB97M-V_kJ_per_mol": {"energy_in_a_vacuum": 135.3, "the_continuum": -25.1, "zero_point_energy": -9.9, "thermal_enthalpy": 1.3, "minus_T_times_entropy": 49.3}, "the_same_rise_by_the_structures'_B3LYP-D4_kJ_per_mol": 156.9}, "rates": [{"celsius": 25, "barrier_by_ωB97M-V_kJ_per_mol": 151.1, "log10_of_the_rate_per_second_with_1_mol_per_L_of_etchant": {"ωB97M-V": -13.7, "PBE0-D3(BJ)": -13.8, "r²SCAN-D4": -12.9, "LC-ωPBE-D3(BJ)": -15.9, "ωB97M-V in C-PCM": -16.2}, "log10_of_the_dilute_rate_constant_from_the_separate_reactants_by_ωB97M-V_L_per_mol_s": -13.7}, {"celsius": 80, "barrier_by_ωB97M-V_kJ_per_mol": 160.8, "log10_of_the_rate_per_second_with_1_mol_per_L_of_etchant": {"ωB97M-V": -10.9, "PBE0-D3(BJ)": -11.0, "r²SCAN-D4": -10.3, "LC-ωPBE-D3(BJ)": -12.8, "ωB97M-V in C-PCM": -13.1}}], "net_reaction": {"about": "That bond's reaction with the neutral reagent, between separate molecules in the continuum with no explicit water, each at 1 mol/L but for water, which is pure. Against eight measured equilibria, ωB97M-V's net reactions are 28 kJ/mol (109%) too favourable for the four in which HF replaces a borate's OH, and 6 (47%) off on average for the rest. Against the NBS tables (Wagman et al., J. Phys. Chem. Ref. Data 11, Suppl. 2, 1982), ωB97M-V in SMD hydrates a lone HF 14 kJ/mol (43%) too weakly, and a water 4 kJ/mol (16%) too strongly, which by itself makes the side with HF too high.", "smiles": "F + [OH][Ge]([SiH3])([GeH3])[GeH3] >> [OH][Ge]([F])([GeH3])[GeH3] + [SiH4]", "free_energy_at_25_C_kJ_per_mol": {"ωB97M-V": -62.9, "PBE0-D3(BJ)": -43.5, "r²SCAN-D4": -59.3, "LC-ωPBE-D3(BJ)": -51.5, "CCSD(T)": -50.3, "ωB97M-V in C-PCM": -57.7}, "energy_without_thermal_terms_by_ωB97M-V_kJ_per_mol": -54.0}, "other_saddles_or_held_points": {"about": "These are the structures' own B3LYP-D4 energies, with no thermal terms, above the reactants' complex. None is on the paths above.", "list": [{"between": ["the products' complex", "an intermediate with the bond broken and a new group on the centre"], "is_a_saddle": true, "energy_kJ_per_mol": 153.7, "changing_bonds_ang": ["O–H 1.10", "O–H 1.22", "Si–H 2.03", "O–H 1.20"]}, {"between": ["the reactants' complex", "an intermediate with the bond broken and a new group on the centre"], "is_a_saddle": true, "energy_kJ_per_mol": 156.3, "changing_bonds_ang": ["Ge–Si 3.75", "Ge–F 1.83", "O–H 1.02"]}, {"between": ["the reactants' complex", "an intermediate with the bond broken and a new group on the centre"], "is_a_saddle": false, "energy_kJ_per_mol": 156.9, "changing_bonds_ang": ["Ge–Si 3.91"]}]}, "starts_in_the_search": 8663, "series": ["Ge(OH)–SiH₃, with SiH₃ or GeH₃ on the centre, in which what changes is the number of GeH₃ groups on the centre", "Ge(GeH₃)₂(OH)–SiH₃ with each etchant"], "structures_ang": {"the separate cluster": ["O 1.794 0.904 -0.881", "Ge 0.295 0.098 -0.149", "Si 0.774 -2.224 -0.500", "Ge 0.192 0.731 2.215", "Ge -1.657 0.904 -1.389", "H 1.744 1.869 -0.801", "H 2.038 -2.598 0.186", "H -0.338 -3.040 0.052", "H 0.911 -2.511 -1.952", "H 1.467 0.281 2.959", "H 0.060 2.263 2.347", "H -1.031 0.071 2.883", "H -1.790 2.432 -1.224", "H -2.940 0.237 -0.854", "H -1.519 0.582 -2.892"], "the reactants' complex": ["O 0.300 1.221 -0.751", "Ge 0.121 0.883 1.089", "Ge 0.330 -1.536 1.409", "Ge -2.114 1.713 1.635", "Si 1.932 2.161 2.001", "F 2.193 0.386 -1.891", "O 1.551 -2.224 -2.192", "O -1.877 0.350 -2.006", "O -1.191 -2.266 -2.319", "H 1.827 -1.284 -2.091", "H 0.230 -1.846 2.916", "H 1.687 -2.045 0.885", "H -0.805 -2.271 0.671", "H -2.374 1.527 3.142", "H -2.234 3.208 1.279", "H -3.170 0.919 0.841", "H 1.955 1.979 3.475", "H 1.750 3.601 1.685", "H 3.221 1.695 1.429", "H -1.682 -0.618 -2.118", "H 1.796 -2.639 -1.351", "H -0.516 0.919 -1.250", "H 1.335 0.772 -1.361", "H -1.475 -2.732 -1.517", "H -0.202 -2.265 -2.266", "H -2.587 0.390 -1.345"], "saddle 1": ["O 0.272 0.327 1.351", "Ge -0.029 0.934 -0.393", "Ge -1.736 -0.486 -1.442", "Ge 2.125 1.774 -1.213", "Si 1.958 -2.251 -1.486", "F -0.953 2.440 0.089", "O -3.238 1.870 1.576", "O -1.986 -0.398 2.424", "O 1.971 -1.380 1.586", "H 1.108 -0.474 1.495", "H -1.643 -0.304 -2.963", "H -1.456 -1.939 -1.038", "H -3.105 -0.020 -0.918", "H 3.229 0.807 -0.768", "H 2.041 1.859 -2.743", "H 2.323 3.168 -0.594", "H 1.278 -3.487 -2.056", "H 1.269 -1.211 -2.363", "H 3.266 -2.334 -2.260", "H -2.506 2.173 1.002", "H -3.966 1.677 0.966", "H -2.536 0.394 2.185", "H -1.972 -0.422 3.393", "H -0.576 0.008 1.814", "H 2.022 -1.746 0.594", "H 2.838 -0.978 1.764"], "the products' complex": ["O -1.034 0.156 1.937", "Ge -1.279 1.297 0.549", "Ge 0.523 2.944 0.695", "Ge -1.959 0.072 -1.462", "Si 2.131 0.503 -2.295", "F -2.780 2.186 1.079", "O 0.527 -2.972 0.479", "O -1.988 -2.334 1.370", "O 1.552 -0.814 1.855", "H 0.661 -0.397 1.948", "H 0.359 3.975 -0.433", "H 0.449 3.635 2.068", "H 1.865 2.207 0.545", "H -0.842 -0.920 -1.828", "H -3.262 -0.689 -1.160", "H -2.176 1.071 -2.610", "H 0.989 1.449 -2.278", "H 3.403 1.265 -2.343", "H 2.033 -0.369 -3.491", "H 0.996 -2.242 0.955", "H 0.892 -3.791 0.848", "H -2.595 -2.303 0.615", "H -1.128 -2.655 0.998", "H -1.471 -0.721 1.770", "H 2.033 -0.223 1.255", "H 2.099 -0.330 -1.069"]}, "run_times": ["search by a learned potential (OrbMol-v2) plus a model of solvation (26 atoms): 1,135 s on 32 vCPUs (AMD EPYC).", "convergence of saddles, with the descents to their ends, by B3LYP-D4 in C-PCM water, in PySCF, 6 runs (26 atoms): 564 to 1,709 s each on 8 vCPUs (AMD EPYC, Intel Xeon).", "relaxation of the lowest candidates by B3LYP-D4 in C-PCM water, in PySCF, 3 runs (15 to 26 atoms): 194 to 657 s each on 8 vCPUs (AMD EPYC, Intel Xeon).", "vibrations by B3LYP-D4 in C-PCM water, in PySCF, 3 runs (26 atoms): 493 to 668 s each on 32 vCPUs (AMD EPYC, Intel Xeon).", "def2-TZVPD single points in PySCF, in four functionals in SMD water, and in ωB97M-V also in C-PCM and a vacuum, 10 runs (2 to 26 atoms): 11 to 1,274 s each on 4 vCPUs (AMD EPYC, Intel Xeon).", "search by a learned potential (OrbMol-v2) plus a model of solvation, 3 runs (11 to 15 atoms): 44 to 238 s each on 16 vCPUs (AMD EPYC).", "vibrations by B3LYP-D4 in C-PCM water, in PySCF, 2 runs (12 to 15 atoms): 124 to 209 s each on 16 vCPUs (AMD EPYC, Intel Xeon).", "relaxation of the lowest candidates by B3LYP-D4 in C-PCM water, in PySCF, 4 runs (2 to 12 atoms): 12 to 145 s each on 4 vCPUs (AMD EPYC).", "vibrations by B3LYP-D4 in C-PCM water, in PySCF, 3 runs (2 to 11 atoms): 7 to 113 s each on 4 vCPUs (AMD EPYC).", "search by a learned potential (OrbMol-v2) plus a model of solvation, 2 runs (2 to 5 atoms): 11 to 16 s each on 4 vCPUs (AMD EPYC)."]}